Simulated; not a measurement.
{"formula": "La2RuAgN", "space_group": "P4/mmm", "property": "plasma frequency and Fermi velocity", "method": {"name": "r²SCAN", "program": "The DFT code and BoltzTraP2 26.3.1", "known_error": "In our tests on 28 metals, its plasma frequencies missed the measured ones by 13% in the median and were mostly too high, most of all in the magnets Fe and FeSn, at 1.7 and 2.6 times the measured."}, "notes": ["BoltzTraP2 interpolated the bands from 468 irreducible k-points. The sums over the Fermi surface are at 300 K, without spin–orbit coupling. The plasma frequency is Drude's, unscreened. All electrons are taken to have one mean free path λ, which isn't calculated. Correlations that make electrons heavier are left out."], "structure": {"cell": {"a": 5.293, "c": 3.844}, "sites": [["La", "2e", 0, 0.5, 0.5], ["Ru", "1a", 0, 0, 0], ["Ag", "1c", 0.5, 0.5, 0], ["N", "1b", 0, 0, 0.5]], "relaxed_in": "r²SCAN", "starting_structure": "a calculated one from the Alexandria database"}, "values": {"plasma_frequency_eV": 4.06, "rms_fermi_velocity_1e5_m_per_s": 6.01, "resistivity_times_mean_free_path_1e-16_ohm_m2": 18.7, "lowest_plasma_frequency_eV": 3.94, "highest_plasma_frequency_eV": 4.28, "resistivity_times_mean_free_path_along_best_axis_1e-16_ohm_m2": 18.6, "resistivity_times_mean_free_path_along_worst_axis_1e-16_ohm_m2": 18.7}, "ground_state": {"method": "r²SCAN", "program": "dft", "energy_above_hull_meV_per_atom": 60, "magnetic_order": "none"}, "notes_on_the_results": {"notes": ["The plasma frequency is 3.94 eV in the ab plane and 4.28 along c, with a root mean square of 4.06. On their own k-mesh, these sums have 0.38 states per eV and atom at the Fermi level.", "The resistivity times λ is 18.7 × 10⁻¹⁶ Ω m² in the ab plane and 18.6 along c, with a harmonic mean of 18.7."]}, "run_times": {"this_property": ["r²SCAN single point with band energies, 4 runs (5 atoms, 432 k-points): from 11 s (bands at 80 k-points) to 27 s (bands at 320 k-points) on 4 vCPUs (AMD EPYC), summing to 83 s.", "r²SCAN single point with band energies (5 atoms, 432 k-points, bands at 468 k-points): 8 s on 16 vCPUs (AMD EPYC).", "BoltzTraP2, band interpolation and Boltzmann transport, 3 runs (5 atoms, 5 bands): from 5 s (468 irreducible k-points) to 7 s (80 irreducible k-points) on 4 vCPUs (AMD EPYC), summing to 18 s.", "Together these used 8.9 vCPU-minutes."]}}